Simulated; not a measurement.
{"formula": "Ir2Ge5", "space_group": "C2/c", "property": "optical response and colour of a metal", "method": {"name": "r²SCAN", "program": "dft", "known_error": "In our tests on 21 metals, its reflectance near 633 nm missed the measured one by 4 percentage points in the median, but by 19 to 28 in copper, TiN and AuAl₂, and in an earlier test by 38 in VN."}, "notes": ["The spectrum is that of independent particles, without local fields or spin–orbit coupling. The free electrons' damping isn't calculated, but taken as 0.1 eV. The transitions between bands are smeared by 0.1 eV, and their lifetimes, which would smooth peaks and dips, are left out.", "A reflectance is a flat surface's at normal incidence, and the colour is that of its mirror reflection in daylight. They and ε are means over polarisations. The film is free-standing and has that mean ε, and the sunlight is AM1.5G. The sphere is far smaller than the wavelength, and a value for a range is a mean over photon energy. The dip is the lowest clear local minimum from 390 to 750 nm, and its place is only rough.", "The lowest plasmon is taken as the first energy at which ε₁ rises through zero with an ε₂ under 2, or under 5 if that zero is sharp. The strongest peak of energy loss can lie far higher. Over 8 eV ε₁ often grazes zero, so the plasmon can be many eV wide, and another zero could have counted. Its energy hasn't been tested against measurement."], "structure": {"cell": {"a": 12.724, "b": 6.279, "c": 6.107, "beta": 104.12}, "sites": [["Ir", "8f", 0.1105, 0.2376, 0.1028], ["Ge", "4e", 0, 0.9473, 0.25], ["Ge", "8f", 0.0907, 0.385, 0.4752], ["Ge", "8f", 0.1997, 0.1323, 0.7677]], "relaxed_in": "r²SCAN", "starting_structure": "a calculated one from the Alexandria database"}, "values": {"unscreened_plasma_energy_of_free_electrons_eV": 3.9, "least_unscreened_plasma_energy_over_polarisations_eV": 2.88, "polarisation_of_plasmon_and_onset": "in the direction in which the crystal conducts best", "lowest_plasmon_eV": 19.59, "interband_onset_eV": null, "reflectance_percent": {"450 nm": 47, "550 nm": 44, "633 nm": 46, "650 nm": 46}, "permittivity_at_633_nm": {"ε1": 6.9, "ε2": 16}, "dip_in_reflectance": {"wavelength_nm": 570, "reflectance_percent": 44}, "interband_ε2": {"0.5 eV": 68, "0.75 eV": 35, "1 eV": 22, "1.25 eV": 16, "1.5 eV": 16, "2 eV": 15, "3 eV": 18, "5 eV": 15}, "colour_CIELAB": {"L*": 73, "a*": 2, "b*": -2, "C*": 3}, "sunlight_absorbed_by_an_opaque_piece_percent": 48, "daylight_through_a_10_nm_film_percent": 28, "width_of_hyperbolic_range_eV": 0.0, "absorption_of_a_small_sphere_in_water_um2_per_um3": {"400 to 700 nm": 11, "700 to 1350 nm": 6.3}, "mean_interband_ε2_from_800_to_2500_nm": 27}, "ground_state": {"method": "r²SCAN", "program": "dft", "energy_above_hull_meV_per_atom": 80, "magnetic_order": "none"}, "notes_on_the_results": {"notes": ["The free electrons' plasma energy is 3.90 eV (4.6 at 15° from a, 4.0 at 29° from c and 2.9 along b). The plasmon is given for light polarised in the direction in which the crystal conducts best. That polarisation's ε₁ first rises through zero at 2.01 eV, but with an ε₂ of 16 that is too damped to count as a plasmon. The lowest zero that is sharp, or has little loss, is the plasmon at 19.59 eV.", "Up to 8 eV, the mean ε₂ of the transitions between bands has a local peak of 18 at 3.7 eV. For light polarised in the direction in which the crystal conducts best, the ε₂ of the transitions between bands is already over 1 at 0.3 eV, the lowest energy that is looked at, so no onset is given. A clear window, in which it stays under 1 just above the plasmon, is looked for only where the plasmon lies under 5 eV.", "At 633 nm, by axis, ε is −0.42 + 16i at 23° from a, 7.1 + 16i at 37° from c and 14 + 14i along b. Depending on the polarisation, the reflectance runs from 44 to 49%, a contrast of 5 points.", "The absorption of a small sphere of it in water has no strong, clear peak between 0.5 and 5 eV, but rises to 35 μm² per μm³ by 5 eV. The sphere's plasmon needs ε₁ near −3.5 and a small ε₂.", "From 1.00 eV to 2.02 eV, ε₁ is negative for one polarisation and positive for another, and that is the widest of several such stretches. But to count as hyperbolic it has to be larger in size than ε₂ in both, and no such range is 0.05 eV wide. Within that stretch it comes nearest at 1.23 eV, where ε is −13 + 20i at 34° from c and 8.9 + 14i along b."]}, "run_times": {"this_property": ["r²SCAN single point with independent-particle optics (14 atoms, 245 k-points, 196 bands, k·p interpolation between the k-points): 86 s on 16 vCPUs (AMD EPYC)."]}}